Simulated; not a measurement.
{"formula": "ZrNb3(PO4)6", "space_group": "R3", "property": "electric field gradients and quadrupole couplings", "method": {"name": "r²SCAN", "program": "dft", "known_error": "In our tests on 74 crystals, none a known magnet or with a U, 83 quadrupole couplings lay typically 10% from the measured ones, but small ones can be far off, and in four salts with nearly degenerate d orbitals Fe's Mössbauer splittings were mostly 1.6 to 3 times too large."}, "notes": ["The gradients are for atoms at rest. Vzz is the tensor's principal value of largest size. A coupling is the size of eQVzz/h, for the isotope's tabulated quadrupole moment Q (Stone, IAEA, INDC(NDS)-0833, 2021). A site's number counts its element's sites in the structure's order.", "The gradients are those of the magnetic state, whose order, uneven filling of the orbitals or slight distortion can give a site a gradient or an asymmetry that the structure's symmetry forbids. Where it makes a site's atoms differ, the largest is given. An NQR line leaves out the hyperfine field of that order, which would split it.", "The remaining notes are on the crystal's structure and ground state.", "r²SCAN can choose the wrong magnetic order, or give one to a crystal that really has none."], "caution": "Some of these results are doubtful; see the notes after them.", "values": {"sites": {"Zr": {"Vzz_1e21_V_per_m2": 2.52, "asymmetry": 0.0, "isotope": "91Zr", "quadrupole_coupling_size_MHz": 10.7, "highest_NQR_line_MHz": 3.22}, "Nb1": {"Vzz_1e21_V_per_m2": 0.68, "asymmetry": 0.0, "Vzz_axis": "along c", "isotope": "93Nb", "quadrupole_coupling_size_MHz": 5.24, "highest_NQR_line_MHz": 0.874}, "Nb2": {"Vzz_1e21_V_per_m2": -0.41, "asymmetry": 0.0, "Vzz_axis": "along c", "isotope": "93Nb", "quadrupole_coupling_size_MHz": 3.19, "highest_NQR_line_MHz": 0.532}, "Nb3": {"Vzz_1e21_V_per_m2": -11.6, "asymmetry": 0.0, "Vzz_axis": "along c", "isotope": "93Nb", "quadrupole_coupling_size_MHz": 89.8, "highest_NQR_line_MHz": 15.0}, "P1": {"Vzz_1e21_V_per_m2": 1.66, "asymmetry": 0.8}, "P2": {"Vzz_1e21_V_per_m2": 1.55, "asymmetry": 0.96}, "O1": {"Vzz_1e21_V_per_m2": 9.68, "asymmetry": 0.05, "isotope": "17O", "quadrupole_coupling_size_MHz": 5.99, "highest_NQR_line_MHz": 1.8}, "O2": {"Vzz_1e21_V_per_m2": 9.42, "asymmetry": 0.05, "isotope": "17O", "quadrupole_coupling_size_MHz": 5.83, "highest_NQR_line_MHz": 1.75}, "O3": {"Vzz_1e21_V_per_m2": 9.12, "asymmetry": 0.03, "isotope": "17O", "quadrupole_coupling_size_MHz": 5.65, "highest_NQR_line_MHz": 1.69}, "O4": {"Vzz_1e21_V_per_m2": 9.61, "asymmetry": 0.09, "isotope": "17O", "quadrupole_coupling_size_MHz": 5.95, "highest_NQR_line_MHz": 1.78}, "O5": {"Vzz_1e21_V_per_m2": 9.49, "asymmetry": 0.02, "isotope": "17O", "quadrupole_coupling_size_MHz": 5.88, "highest_NQR_line_MHz": 1.76}, "O6": {"Vzz_1e21_V_per_m2": 9.05, "asymmetry": 0.02, "isotope": "17O", "quadrupole_coupling_size_MHz": 5.6, "highest_NQR_line_MHz": 1.68}, "O7": {"Vzz_1e21_V_per_m2": 9.8, "asymmetry": 0.01, "isotope": "17O", "quadrupole_coupling_size_MHz": 6.07, "highest_NQR_line_MHz": 1.82}, "O8": {"Vzz_1e21_V_per_m2": 9.71, "asymmetry": 0.08, "isotope": "17O", "quadrupole_coupling_size_MHz": 6.01, "highest_NQR_line_MHz": 1.8}}}, "structure": {"cell": {"a": 8.784, "c": 22.283}, "sites": [["Zr", "3a", 0, 0, 0.0003], ["Nb", "3a", 0, 0, 0.2186], ["Nb", "3a", 0, 0, 0.502], ["Nb", "3a", 0, 0, 0.7189], ["P", "9b", 0.0492, 0.3834, 0.7769], ["P", "9b", 0.0566, 0.6747, 0.2776], ["O", "9b", 0.0066, 0.8222, 0.5547], ["O", "9b", 0.0257, 0.8314, 0.2683], ["O", "9b", 0.0431, 0.2083, 0.056], ["O", "9b", 0.042, 0.2075, 0.7691], ["O", "9b", 0.154, 0.4728, 0.1207], ["O", "9b", 0.1596, 0.7072, 0.6172], ["O", "9b", 0.1606, 0.4748, 0.833], ["O", "9b", 0.1706, 0.7117, 0.3332]], "relaxed_in": "r²SCAN", "starting_structure": "a guess, made by putting other elements into another crystal's structure, and relaxing or resizing it with learned potentials"}, "ground_state": {"method": "r²SCAN", "program": "dft", "energy_above_hull_meV_per_atom": 0, "magnetic_order": "ferromagnetic"}, "notes_on_the_results": {"notes": ["By Löwdin's projections, Nb1's d orbitals hold 2.89 electrons, and dxy + dx²−y² − (dxz + dyz)/2 − dz² is 0.00, with z along the axis of Vzz; Nb2's d orbitals hold 2.92 electrons, and dxy + dx²−y² − (dxz + dyz)/2 − dz² is −0.08, with z along the axis of Vzz; Nb3's d orbitals hold 2.99 electrons, and dxy + dx²−y² − (dxz + dyz)/2 − dz² is −0.48, with z along the axis of Vzz. These counts move charge from anions to cations, so they compare only between sites with like neighbours, and to about 0.03 electron. A positive imbalance makes Vzz more positive, but uneven p orbitals, which aren't counted, often outweigh it.", "Where the asymmetry is near 1, Vzz's sign and axis say little.", "The remaining notes are on the crystal's structure and ground state.", "Without a U, the gap in r²SCAN of a compound with moments on an open d shell can be several times too narrow."]}, "run_times": {"this_property": ["r²SCAN single point with electric field gradients (34 atoms, 98 k-points, spin-polarised): 59 s on 16 vCPUs (AMD EPYC).", "r²SCAN single point (34 atoms, 98 k-points, spin-polarised): 88 s on 16 vCPUs (AMD EPYC).", "Together these used 39 vCPU-minutes."]}}